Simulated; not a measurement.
{"formula": "Cu2CdSnTe2S2", "space_group": "Fmm2", "property": "point defect", "of": {"defect": "F on S's site"}, "method": {"name": "r²SCAN+rVV10 supercell at one k-point, searched from several starting structures in PBEsol, corrected for its size, and set against HSE06's band edges", "program": "VASP 6.6.1, with our DFT code for the band edges and the permittivity, and pydefect 0.10.1 for the correction", "known_error": "Twenty donors' levels were 0.15 eV from measured ones on average, but the seven deeper than 0.1 eV were 0.4 off and the worst 1.4; formation energies were 0.5 eV off for Schottky and Frenkel pairs, nearly all in halides, and a like calculation of neutral oxygen vacancies was 0.8 eV off; those tests had no host whose gap r²SCAN closes."}, "notes": ["Charges from +1 to −1 were calculated, in a supercell of 48 atoms whose images lie 11.0 Å apart. There, at one mean-value k-point, away from Γ, VASP relaxed twelve defect structures with PBEsol, and then, with r²SCAN+rVV10, the best at each charge that the defect held. A relaxation stops, often at its first step in the second functional, once it is predicted to gain under 4 meV more in the first or 8 meV in the second, and that gain is counted. One that runs out of steps may have up to 50 meV left. The size correction (after Kumagai and Oba) uses a static permittivity of 12.0 to 13.9 by axis, from our DFT code's perturbation theory with r²SCAN. That functional gives this crystal a direct gap of only 0.06 eV, so the permittivity is a rough one, from a coarse k-mesh that avoids the points of high symmetry.", "The remaining notes are on the crystal's structure and ground state.", "r²SCAN+rVV10 puts Cu's and Ag's filled d levels too high, so such a compound's gap is typically 0.6 to 1.1 eV too narrow, and can close."], "caution": "Some of these results are doubtful; see the notes after them.", "values": {"host_band_gap_eV": 0.56, "stable_charges": [1, -1], "further_charges_may_be_stable": true, "transition_levels": [{"charges": "+1/-1", "above_valence_band_eV": 0.3, "below_conduction_band_eV": 0.27}], "formation_energy_with_fermi_level_at_valence_band_top_eV": {"+1": 1.0, "-1": 1.59}, "formation_energy_with_fermi_level_in_mid_gap_eV": 1.28, "growth_for_these_energies": {"favours_the_defect": "most", "chemical_potentials_from_elements_at_0_K_eV": {"F": -3.49, "S": -0.79}, "in_equilibrium_with": ["the phases into which the crystal would decompose, in its place", "elemental Cu", "solid SnTe from the Materials Project", "solid Cu₃SnS₄ from Alexandria", "solid Cu₅Sn₂Te₇ from the Materials Project", "solid SnF₂ from the Materials Project"]}}, "structure": {"cell": {"a": 8.31, "b": 8.333, "c": 11.581}, "sites": [["Cu", "8b", 0.25, 0.25, 0], ["Cd", "4a", 0, 0, 0.2059], ["Sn", "4a", 0, 0, 0.7189], ["Te", "8c", 0, 0.247, 0.3694], ["S", "8d", 0.2372, 0, 0.5879]], "relaxed_in": "r²SCAN+rVV10", "starting_structure": "a calculated one from the Open Quantum Materials Database"}, "ground_state": {"method": "r²SCAN+rVV10", "program": "our DFT code", "energy_above_hull_meV_per_atom": 58, "magnetic_order": "none"}, "notes_on_the_results": {"notes": ["Aligned by the mean electrostatic potential, HSE06's valence-band top lies 0.43 eV below r²SCAN+rVV10's, and its conduction-band bottom 0.09 eV above r²SCAN+rVV10's, whose gap is 0.04 eV with the supercell's settings. Since its bands meet or nearly do, r²SCAN+rVV10's edges needn't be the same states as HSE06's, so whatever rests on them is rough. Spin–orbit coupling is left out, and may narrow that gap by up to a few tenths of an eV. Unless it is said below, a deep level stays put while those edges move, so its depth changes by that edge's shift.", "The level (+1/−1) is where those two charges cross, but the charge 0 may be stable between them, since not every starting structure settled in the search for a distortion that traps its electron. The charge of −1 may not be stable at all, since the state at a charge of 0 may lie lower.", "At a charge of +1, it has 1 Sn at 1.98 Å, where S had 2 Cu at 2.32 Å, 1 Sn at 2.49 Å and 1 Cd at 2.58 Å (of which 2 Cu are now 3.37 to 3.53 Å away and 1 Cd is now 3.28 Å away), and lies 0.7 Å off the site, and 2 Cu atoms have moved 0.8 to 0.9 Å away from the defect's site. At a charge of −1, it has 1 Cu at 2.13 Å, 1 Cd at 2.18 Å and 1 Sn at 2.69 Å, where S had 2 Cu at 2.32 Å, 1 Sn at 2.49 Å and 1 Cd at 2.58 Å (of which 1 Cu is now 4.07 Å away), and lies 1.2 Å off the site, and one Cu atom has moved 0.8 Å away from the defect's site.", "These energies put the crystal 58 meV per atom above its competing phases of other formulas, so it is taken as level with them, which narrows the chemical potentials' range or fixes them.", "Not every starting structure settled in the search for a distortion that traps an electron at a charge of +1, so a lower state at a charge of 0 may have been missed.", "These further numbers aren't settled. With a calculated band mass of 0.11 free-electron masses, a hydrogen-like model would bind the electron at a charge of 0 by under 0.01 eV.", "F₂ is taken as no richer than at 1000 K and 1 bar, and all else is at 0 K. No growth is in equilibrium with so unstable a crystal. Its own atoms' chemical potentials are on average 0.06 eV higher than those that are used, and one element's may be many times that, which would shift the formation energies, but not the levels.", "With so narrow a gap in r²SCAN the bands are far from parabolic, so the band mass is rough, and so is a shallow level's depth. Only the nearest neighbours are listed, so longer bonds may be left out."]}, "run_times": {"this_property": ["Our DFT code, r²SCAN single point, 2 runs (8 atoms): 5 s (4×4×4 k-mesh) and 51 s (432 k-points) on 4 vCPUs.", "Our DFT code, r²SCAN single point with band energies, 4 runs (8 atoms): from 8 s (5×5×5 k-mesh, bands at 4 k-points) to 50 s (245 k-points, bands at 183 k-points) on 4 vCPUs, summing to 96 s.", "Our DFT code, HSE06 single point with band energies, 2 runs (8 atoms, 75 k-points): 56 s (bands at 4 k-points) and 86 s (bands at 2 k-points) on 16 vCPUs.", "Our DFT code, HSE06 single point (8 atoms, 75 k-points): 65 s on 16 vCPUs (Intel Xeon).", "Our DFT code, r²SCAN DFPT permittivity and Born charges with their ground state (8 atoms, 45 k-points): 9.7 min on 4 vCPUs (Intel Xeon Platinum 8488C).", "Our DFT code, r²SCAN DFPT Γ-point phonons with their ground state (8 atoms, 45 k-points): 7.8 min on 16 vCPUs (AMD EPYC).", "pydefect, finite-size charge corrections, 13 runs: 2 to 4 s each on 4 vCPUs (Intel Xeon), summing to 32 s.", "Its runs, timed or not, include those on the perfect crystal, and any on an element, but not those behind its hull of competing phases."]}}